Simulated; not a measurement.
{"formula": "Fe3Ni2Pt4", "space_group": "C2/m", "property": "plasma frequency and Fermi velocity", "method": {"name": "r²SCAN", "program": "The DFT code and BoltzTraP2 26.3.1", "known_error": "In our tests on 28 metals, its plasma frequencies missed the measured ones by 13% in the median and were mostly too high, most of all in the magnets Fe and FeSn, at 1.7 and 2.6 times the measured."}, "notes": ["BoltzTraP2 interpolated the bands from 1214 irreducible k-points. The sums over the Fermi surface are at 300 K, without spin–orbit coupling. The plasma frequency is Drude's, unscreened. All electrons are taken to have one mean free path λ, which isn't calculated. Correlations that make electrons heavier are left out.", "These are the figures of the magnetic order that is given, and can change much with that order.", "The remaining notes are on the crystal's structure and ground state.", "r²SCAN puts the magnetic metals Cr, Fe and Co too low in energy beside many of their compounds, so one that has been made can seem unstable, most of all where that element is among its competing phases.", "r²SCAN can give a metal moments that are too large, or that the real one lacks, and can choose the wrong order."], "values": {"plasma_frequency_eV": 4.85, "rms_fermi_velocity_1e5_m_per_s": 4.64, "resistivity_times_mean_free_path_1e-16_ohm_m2": 13.6, "lowest_plasma_frequency_eV": 4.68, "highest_plasma_frequency_eV": 5.13, "resistivity_times_mean_free_path_along_best_axis_1e-16_ohm_m2": 12.0, "resistivity_times_mean_free_path_along_worst_axis_1e-16_ohm_m2": 17.0, "spin_polarisation_of_current_percent": 67}, "structure": {"cell": {"a": 8.291, "b": 3.833, "c": 7.949, "beta": 107.3}, "sites": [["Fe", "2a", 0, 0, 0], ["Fe", "4i", 0.3357, 0, 0.4399], ["Ni", "4i", 0.3222, 0, 0.7665], ["Pt", "4i", 0.0137, 0, 0.3349], ["Pt", "4i", 0.3352, 0, 0.1108]], "relaxed_in": "r²SCAN", "starting_structure": "a calculated one from the Alexandria database"}, "ground_state": {"method": "r²SCAN", "program": "dft", "energy_above_hull_meV_per_atom": 34, "magnetic_order": "ferromagnetic"}, "notes_on_the_results": {"notes": ["The plasma frequency is 5.13 eV at 16° from a, 4.73 along b and 4.68 at 16° from the normal to the ab plane, with a root mean square of 4.85.", "The resistivity times λ is 12.0 × 10⁻¹⁶ Ω m² along b, 12.8 at 13° from a and 17.0 at 13° from the normal to the ab plane, with a harmonic mean of 13.6.", "The mean plasma frequency is 4.44 eV for the majority spin and 1.97 eV for the minority spin, which add in squares. In these sums the two spins have 0.12 and 0.44 states per eV and atom, with root-mean-square velocities of 9.33 and 2.11 × 10⁵ m/s. With one relaxation time, the current's spin polarisation is 67%, in favour of the majority spin."]}, "run_times": {"this_property": ["r²SCAN single point with band energies, 8 runs (9 atoms, 768 k-points, spin-polarised): from 28 s (bands at 163 k-points) to 51 s (bands at 404 k-points) on 16 vCPUs (AMD EPYC), summing to 5.0 min.", "BoltzTraP2, band interpolation and Boltzmann transport, 3 runs (9 atoms, 14 bands): from 22 s (163 irreducible k-points) to 30 s (1,214 irreducible k-points) on 4 vCPUs (AMD EPYC), summing to 77 s.", "Together these used 86 vCPU-minutes."]}}